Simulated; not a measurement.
{"formula": "RbSb2(PO4)(SO4)2", "space_group": "P-1", "property": "refractive index and optical absorption", "method": {"name": "r²SCAN by independent particles, moved to HSE06's gap, without excitons, local fields, phonons or spin–orbit coupling", "program": "dft", "known_error": "In our tests on 54 crystals with direct gaps over 1.2 eV, it missed the refractive index measured below the gap by 3% on average, while Abbe numbers were about a quarter too high, and absorption near the edge was often only half the measured."}, "notes": ["If p, d or f levels of Sb form a band edge, spin–orbit coupling mixes them, which can brighten a weak or forbidden transition, though not one that parity forbids, and can shrink the spread between polarisations.", "Coordinates of k are in the reciprocal axes of the conventional cell.", "The remaining notes are on the crystal's structure and ground state.", "The gap in r²SCAN is typically 20 to 30% too narrow, by our tests."], "caution": "Some of these results are doubtful; see the notes after them.", "values": {"refractive_index_at_long_wavelengths": 1.75, "electronic_permittivity": 3.05, "refractive_index_at_589_nm": 1.77, "refractive_index_at_589_nm_by_polarisation": {"at 21° from b": 1.72, "at 19° from a": 1.8, "at 21° from c": 1.8}, "birefringence_at_long_wavelengths": 0.075, "birefringence_at_589_nm": 0.082, "abbe_number": 40, "onset_of_direct_absorption_at_1_per_μm_eV": 5.65, "onset_above_band_gap_eV": 0.06, "onset_of_direct_absorption_at_10_per_μm_eV": 5.7, "direct_absorption_at_589_nm_per_μm": 0, "efficiency_of_an_ideal_solar_cell_0.5_μm_thick_by_direct_absorption_percent": 0.0}, "structure": {"cell": {"a": 5.193, "b": 7.995, "c": 12.93, "alpha": 82.2, "beta": 87.72, "gamma": 86.86}, "sites": [["Rb", "2i", 0.2247, 0.3336, 0.1461], ["Sb", "2i", 0.2798, 0.2352, 0.4627], ["Sb", "2i", 0.3072, 0.1939, 0.8244], ["P", "2i", 0.2338, 0.5332, 0.6397], ["S", "2i", 0.2086, 0.8882, 0.3444], ["S", "2i", 0.2409, 0.7887, 0.0292], ["O", "2i", 0.0035, 0.6983, 0.0701], ["O", "2i", 0.0126, 0.3503, 0.3633], ["O", "2i", 0.0652, 0.1066, 0.6824], ["O", "2i", 0.2123, 0.4244, 0.7474], ["O", "2i", 0.2298, 0.83, 0.4573], ["O", "2i", 0.2439, 0.954, 0.0646], ["O", "2i", 0.2493, 0.435, 0.5469], ["O", "2i", 0.266, 0.788, 0.9172], ["O", "2i", 0.3191, 0.0556, 0.317], ["O", "2i", 0.3577, 0.7637, 0.2849], ["O", "2i", 0.4685, 0.6783, 0.0795], ["O", "2i", 0.4745, 0.637, 0.6409]], "relaxed_in": "r²SCAN", "starting_structure": "a calculated one from the Materials Project"}, "ground_state": {"method": "r²SCAN", "program": "dft", "energy_above_hull_meV_per_atom": 0, "magnetic_order": "none"}, "notes_on_the_results": {"notes": ["Every transition is moved up by 0.86 eV, which makes the least direct gap 5.65 eV, as in HSE06. The band gap in HSE06 is 5.59 eV, and without phonons nothing is absorbed between the two.", "The transition across r²SCAN's least direct gap, at a point near k = (0.45, 0.17, 0.57), is weak: its Kane energy 2|p|²/m is 0.20 eV, as a mean over polarisations. The first transition at that point whose mean Kane energy is 1 eV or more lies 0.10 eV higher. But absorption is strong just above that gap, so the transition across the least direct gap doesn't describe the edge.", "Some polarisation reaches 1 per μm at 5.65 eV, and at 5.89 eV all of them do, a spread of 0.24 eV. The first polarisation lies at 13° from a and the last at 38° from b, 85° apart.", "Up to 13 eV, the mean ε₂, smoothed, has a peak of 3.2 at 7.1 eV.", "Spin–orbit coupling, which is left out, narrows the least direct gap by 0.07 eV, and may move the onsets by as much.", "The onsets share the error of HSE06's gap. In our tests on crystals other than halides to which it gave 4 to 6 eV, HSE06 missed 14 measured band gaps by 0.4 eV on average, nearly always too narrow, and 28 edges of absorption by as much, either way."]}, "run_times": {"this_property": ["HSE06 single point with band energies (36 atoms, 12 k-points, bands at 8 k-points): 84 s on 16 vCPUs (AMD EPYC).", "r²SCAN single point with independent-particle optics, 2 runs (36 atoms, 36 k-points): 24 s (1 k-point for the optics, 70 empty bands) and 8.6 min (112 empty bands) on 16 vCPUs (AMD EPYC).", "Together these used 2.8 vCPU-hours."]}}